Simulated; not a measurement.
{"formula": "FeSb", "space_group": "P6_3/mmc", "property": "surface energy and work function", "of": {"face": "(0 0 0 1)", "terminations": ["Fe, with Sb at 1.28 Å beneath it as cut", "Sb, with Fe at 1.28 Å beneath it as cut"]}, "method": {"name": "r²SCAN on a slab", "program": "dft", "known_error": "In our r²SCAN tests on four faces of Fe and Ni, work functions were 0.25 to 1.0 eV too low, and Fe's mean surface energy matched measurement; other magnets' are untested."}, "notes": ["The slab was started in the crystal's magnetic order, and no other was tried at the face.", "The surface stress is rough: in our test on one face of a metal, it went from 0.8 to 1.9 N/m with the mesh and the thickness.", "The moments are sizes, for each element's outermost atoms, however deep those lie. Each is within a sphere whose radius is about 0.4 of its atom's shortest bond, so a change in that bond at the face changes the value by that alone.", "The cut breaks 20.7 Fe–Sb (2.66 to 2.70 Å) and 6.9 Fe–Fe (2.55 Å) bonds per nm², for the two new faces together.", "The slab's two sides differ, so its energy and stress are their means, and any pair of numbers is in the order of the terminations.", "The slab is bare and stoichiometric. A learned potential (PET-OMat) chose its cut and starting positions, from which r²SCAN relaxed it, with its middle held. A reconstruction may have been missed, and no other thickness was tried.", "The values leave out spin–orbit coupling.", "The remaining notes are on the crystal's structure and ground state.", "r²SCAN puts the magnetic metals Cr, Fe and Co too low in energy beside many of their compounds, so one that has been made can seem unstable, most of all where that element is among its competing phases.", "r²SCAN can give a metal moments that are too large, or that the real one lacks, and can choose the wrong order."], "caution": "The crystal's structure or ground state is in some doubt; see the notes after the results.", "values": {"mean_surface_energy_J_per_m2": 1.25, "work_function_eV": [3.57, 4.53], "mean_tensile_surface_stress_averaged_over_directions_N_per_m": 0.1, "outer_atoms_move_out_from_slab_middle_A": [{"Fe": -0.08}, {"Sb": -0.02}], "moment_within_spheres_of_topmost_atoms_μB": [{"Fe": 2.89}, {"Fe": 2.66}], "their_moment_within_spheres_in_the_crystal_μB": [{"Fe": 2.51}, {"Fe": 2.51}]}, "structure": {"cell": {"a": 4.087, "c": 5.106}, "sites": [["Fe", "2a", 0, 0, 0], ["Sb", "2c", "1/3", "2/3", 0.25]], "relaxed_in": "r²SCAN", "starting_structure": "a calculated one from the Materials Project", "slab": {"atoms": 48, "thickness_A": 15.3, "surface_cell": {"a": 7.15, "b": 8.09, "gamma": 90.0}}}, "ground_state": {"method": "r²SCAN", "program": "dft", "energy_above_hull_meV_per_atom": 90, "magnetic_order": "antiferromagnetic"}, "notes_on_the_results": {"notes": ["Another cut of this face gives 1.2 J/m².", "The remaining notes are on the crystal's structure and ground state.", "A non-collinear magnetic order, of which none was calculated, is likely to be lower.", "In its magnetic order, a distortion strains the crystal by up to 1.0% and shifts atoms by up to 0.04 Å, which is averaged out in the structure that is given."]}, "run_times": {"this_property": ["The learned potential PET-OMat, first guess at the structure, which DFT may not use (16 atoms): 11 s on 4 vCPUs (AMD EPYC).", "The learned potential PET-OMat, screening and relaxations of candidate slabs, 3 runs (at most 96 atoms): from 54 s (1 face) to 2.1 min (9 faces) on 16 vCPUs, summing to 4.2 min.", "r²SCAN relaxation in a fixed cell, 3 runs (spin-polarised, cell with vacuum): from 30 min (32 atoms, 40 k-points, 10 steps) to 78 min (64 atoms, 18 k-points, 5 steps) on 16 vCPUs, summing to 2.7 h.", "r²SCAN relaxation in a fixed cell (48 atoms, 30 k-points, spin-polarised, cell with vacuum, 6 steps): 4.7 h on 32 vCPUs (Intel Xeon).", "r²SCAN single point (64 atoms, 40 k-points, spin-polarised, cell with vacuum): 38 min on 32 vCPUs (AMD EPYC).", "r²SCAN single point, 6 runs (spin-polarised): from 80 s (16 atoms, 728 k-points) to 86 min (48 atoms, 56 k-points, cell with vacuum) on 16 vCPUs (AMD EPYC), summing to 2.4 h.", "r²SCAN relaxation in a fixed cell, with its SCF unconverged (48 atoms, 30 k-points, spin-polarised, cell with vacuum, 1 step): 1.7 h on 16 vCPUs (Intel Xeon).", "Together these used 280 vCPU-hours.", "These runs were for 4 cuts of its faces together."]}}